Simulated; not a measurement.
{"formula": "Ca2Ag2Al", "space_group": "Immm", "property": "relaxed structure and formation energy", "method": {"name": "r²SCAN", "program": "dft", "known_error": "On alloys and other crystals with few anions or none in our tests, it missed measured formation enthalpies by 0.05 eV per atom and volumes by 1.5% on average. Its competing phases and elements may have used one too. Put on one zero, their energies agreed within 0.13 meV per atom in nine of ten, but about one magnetic run in fifty ended in another state."}, "notes": ["A learned potential took the relaxation's first steps, and DFT finished it. No distortion of lower symmetry was looked for, except any that an order of spins or orbitals brings, so the crystal may be unstable against one.", "The hull is built from a list of measured and predicted phases of these elements, in the same method. Most of those were relaxed by a learned potential and then loosely by DFT, which in a few left the potential's cell as it was.", "In our tests the cohesive energies of 22 transition metals missed by 0.4 eV per atom on average, and a compound carries its elements' errors in proportion.", "The states at the Fermi level are averaged over about 0.1 eV.", "The formation energy is relative to fcc Ca, fcc Ag and fcc Al.", "Our list of phases has no other structure of this formula, so none was compared."], "values": {"formation_energy_eV_per_atom": -0.336, "energy_above_hull_meV_per_atom": 0, "cohesive_energy_eV_per_atom": 3.04, "band_gap_eV": 0.0, "states_at_fermi_level_per_eV_per_atom": 0.39, "unenhanced_sommerfeld_coefficient_mJ_per_K2_per_mol_of_atoms": 0.93, "density_g_per_cm3": 4.48, "volume_Å3_per_atom": 23.94, "magnetic_order": "none", "dimensions_of_bonding": 3, "is_polar": false, "nearest_neighbours_Å": {"Ag–Al": 2.69, "Ca–Ag": 3.15}, "neighbours": {"Ca": "6 Ag (2 at 3.15 and 4 at 3.21 Å), 4 Al (2 at 3.44 and 2 at 3.56 Å) and 5 Ca (1 at 3.62 and 4 at 3.80 Å)", "Ag": "2 Al at 2.69 Å, 2 Ag at 2.84 and 3.01 Å and 6 Ca (2 at 3.15 and 4 at 3.21 Å)", "Al": "4 Ag at 2.69 Å and 8 Ca (4 at 3.44 and 4 at 3.56 Å) [distorted icosahedron]"}, "lowest_mixture_of_other_formulas": [{"formula": "CaAg", "space_group": "Cmcm", "share_of_atoms": 0.4, "formation_energy_eV_per_atom": -0.306, "structure_is_from": "the Materials Project"}, {"formula": "Ca2AgAl3", "space_group": "P6_3/mmc", "share_of_atoms": 0.3, "formation_energy_eV_per_atom": -0.367, "structure_is_from": "Alexandria"}, {"formula": "Ca2Ag3Al", "space_group": "P6_3/mmc", "share_of_atoms": 0.3, "formation_energy_eV_per_atom": -0.317, "structure_is_from": "Alexandria"}], "energy_above_that_mixture_meV_per_atom": -8}, "structure": {"cell": {"a": 4.466, "b": 5.848, "c": 9.167}, "sites": [["Ca", "4i", 0, 0, 0.3023], ["Ag", "4g", 0, 0.2574, 0], ["Al", "2b", 0, 0.5, 0.5]], "relaxed_in": "r²SCAN", "before_relaxation": {"source": "a calculated one from the Alexandria database", "space_group": "Immm", "cell": {"a": 4.525, "b": 5.861, "c": 9.204}, "sites": [["Ca", "4i", 0, 0, 0.3025], ["Ag", "4g", 0, 0.2569, 0], ["Al", "2b", 0, 0.5, 0.5]]}}, "notes_on_the_results": {"notes": ["The relaxed crystal is itself among the listed phases, one from Alexandria.", "No lower state came from starting with parallel spins."]}, "run_times": {"relaxation_and_ground_state": ["The learned potential PET-MAD, first guess at the structure, which DFT may not use (5 atoms): 12 s on 4 vCPUs (AMD EPYC).", "r²SCAN single point, 5 runs (5 atoms): from 7 s (72 k-points, spin-polarised) to 14 s (784 k-points) on 4 vCPUs (AMD EPYC), summing to 55 s.", "r²SCAN relaxation (5 atoms, 320 k-points, 5 steps): 16 s on 4 vCPUs (AMD EPYC).", "r²SCAN single point with band energies (5 atoms, 432 k-points, bands at 322 k-points): 8 s on 16 vCPUs (AMD EPYC).", "Together these used 7.7 vCPU-minutes."]}}